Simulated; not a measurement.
{"formula": "Rh3Se8", "space_group": "R-3", "property": "surface energy and work function", "of": {"face": "(1 1 -2 0)", "terminations": ["RhSe2, with Se at 0.99 Å beneath it as cut", "Se, with Se at 0.18 Å and Rh2Se2 at 1.15 Å beneath it as cut"]}, "method": {"name": "r²SCAN on a slab", "program": "dft", "known_error": "In our r²SCAN tests, work functions were 0.2 eV too low on average and up to 0.7 (37 faces of 16 crystals), and five elements' mean surface energies within 21% of measurement; compounds' are untested."}, "notes": ["The surface stress is rough: in our test on one face of a metal, it went from 0.8 to 1.9 N/m with the mesh and the thickness.", "The cut breaks 7.9 Rh–Se (2.50 to 2.52 Å) and 2.0 Se–Se (2.41 Å) bonds per nm², for the two new faces together.", "The slab's two sides differ, so its energy and stress are their means, and any pair of numbers is in the order of the terminations.", "The slab is bare and stoichiometric. A learned potential (PET-OMat) chose its cut and starting positions, from which r²SCAN relaxed it, with its middle held. A reconstruction may have been missed, and no other thickness was tried."], "values": {"mean_surface_energy_J_per_m2": 0.73, "work_function_eV": [5.07, 5.09], "mean_tensile_surface_stress_averaged_over_directions_N_per_m": 0.6, "outer_atoms_move_out_from_slab_middle_A": [{"Se": -0.11, "Rh": -0.35}, {"Se": 0.09}]}, "structure": {"cell": {"a": 8.569, "c": 10.288}, "sites": [["Rh", "9d", 0.5, 0, 0.5], ["Se", "6c", 0, 0, 0.1204], ["Se", "18f", 0.0142, 0.2588, 0.373]], "relaxed_in": "r²SCAN", "starting_structure": "a measured one from the Crystallography Open Database", "slab": {"atoms": 33, "thickness_A": 12.9, "surface_cell": {"a": 6.02, "b": 8.46, "gamma": 91.1}}}, "ground_state": {"method": "r²SCAN", "program": "dft", "energy_above_hull_meV_per_atom": 0, "magnetic_order": "none"}, "notes_on_the_results": {"notes": ["Relaxing forms new Se–Se bonds of 2.45 Å in place of severed ones.", "Another cut of this face gives 0.76 J/m²."]}, "run_times": {"this_property": ["The learned potential PET-OMat, first guess at the structure, which DFT may not use (11 atoms): 9 s on 4 vCPUs (Intel Xeon).", "The learned potential PET-OMat, screening and relaxations of candidate slabs, 3 runs (at most 112 atoms): from 81 s (1 face) to 5.2 min (12 faces) on 16 vCPUs (AMD EPYC), summing to 8.0 min.", "r²SCAN relaxation in a fixed cell, 4 runs (cell with vacuum): from 61 s (22 atoms, 36 k-points, 6 steps) to 3.3 min (33 atoms, 30 k-points, 12 steps) on 16 vCPUs (AMD EPYC), summing to 8.0 min.", "r²SCAN single point, 8 runs: from 34 s (11 atoms, 1,008 k-points) to 2.4 min (66 atoms, 36 k-points, cell with vacuum) on 16 vCPUs (AMD EPYC), summing to 9.0 min.", "Together these used 6.7 vCPU-hours.", "These runs were for 4 cuts of its faces together."]}}